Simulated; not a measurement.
{"formula": "Ca2MgNpO6", "space_group": "P2_1/c", "property": "effective masses", "method": {"name": "r²SCAN without spin–orbit coupling or phonons, as the bare bands' conductivity masses, averaged over each edge's carriers at 300 K", "program": "The DFT code and BoltzTraP2 26.3.1"}, "notes": ["A carrier's mass is the harmonic mean over directions.", "The distance to the next band is the least at one k-point, among the states within 0.1 eV of the edge.", "A density-of-states mass is that of one band with both spins which would hold as many carriers.", "The moments are held in their order, which a real crystal may have lost at 300 K. Another order, even of nearly the same energy, can halve or double a heavy mass.", "Values are capped at 50 mₑ. A heavier mass is only rough, and the interpolation's noise can make it far too light.", "In reality an actinide's 5f bands are much changed by spin–orbit coupling and by correlation, which are left out, so the figures for any edge that is made of them are only a rough guide.", "Coordinates of k are in the reciprocal axes of the conventional cell.", "The remaining notes are on the crystal's structure and ground state.", "A partly filled 5f shell has several states in r²SCAN, and a calculation can end in one that is up to 0.1 eV per atom above the lowest, with another gap and another ranking of the magnetic orders.", "The ground state's moments on neptunium are the spins alone, without the orbital moments that spin–orbit coupling brings. The real moments on neptunium, and their order, may be quite different, or they may vanish.", "r²SCAN puts the filled 5f levels of neptunium too high and the empty ones too low, so the real gap may be much wider than r²SCAN's, as it was by 1.5 to 2 eV in our tests of three dioxides.", "With spin–orbit coupling a gap in r²SCAN is usually too narrow, so it needn't be nearer the real one than the gap without.", "r²SCAN can choose the wrong magnetic order, or give one to a crystal that really has none."], "caution": "Some of these results are doubtful; see the notes after them.", "structure": {"cell": {"a": 5.55, "b": 5.728, "c": 9.648, "beta": 124.47}, "sites": [["Ca", "4e", 0.2313, 0.0543, 0.7471], ["Mg", "2a", 0, 0, 0], ["Np", "2d", 0.5, 0, 0.5], ["O", "4e", 0.1488, 0.1981, 0.4475], ["O", "4e", 0.2437, 0.7056, 0.4406], ["O", "4e", 0.3597, 0.0406, 0.2527]], "relaxed_in": "r²SCAN", "starting_structure": "a calculated one from the Alexandria database"}, "values": {"electron_mass_mₑ": 16, "electron_masses_by_direction_mₑ": {"at 15° from the normal to the bc plane": 11, "at 15° from c": 19, "along b": 20}, "electron_density_of_states_mass_mₑ": 9.3, "effective_density_of_conduction_states_at_300_K_per_cm3": 7.1e+20, "conduction_bottom_at": "zone-boundary point k = (0.5, 0, 0)", "distance_to_the_next_conduction_band_of_its_spin_eV": 0.0, "distance_to_the_conduction_bottom_of_the_other_spin_eV": 0.09, "hole_mass_mₑ": "over 50", "hole_masses_by_direction_mₑ": {"at 13° from [10−1]": "over 50", "at 23° from [101]": "over 50", "along b": "over 50"}, "hole_density_of_states_mass_mₑ": 34, "effective_density_of_valence_states_at_300_K_per_cm3": 5.1e+21, "valence_top_at": "zone-boundary point k = (0.5, 0, 0)", "distance_to_the_next_valence_band_of_its_spin_eV": 0.0, "distance_to_the_valence_top_of_the_other_spin_eV": 0.56}, "ground_state": {"method": "r²SCAN", "program": "dft", "energy_above_hull_meV_per_atom": 11, "magnetic_order": "ferromagnetic", "kind_of_order_is_decided_in_this_method": false}, "notes_on_the_results": {"notes": ["Holes, whose edge lies at the zone-boundary point k = (0.5, 0, 0): 210 mₑ at 13° from [10−1], 560 at 23° from [101] and 790 along b, with a harmonic mean of 380. Their density-of-states mass, that of one band with both spins which would hold as many carriers as all their valleys do, is 34.5 mₑ. At the edge's own wavevector, the next band of its spin lies 0.03 eV lower. Among the states within 0.1 eV of the edge, that vertical distance falls to zero. The other spin's edge lies about 0.56 eV lower.", "HSE06 puts the valence top in the other spin, so the holes' masses may differ from these.", "The gap of these bands, 2.27 eV, is well under HSE06's, 4.07, so their edges may be other states than the real ones, or have other shapes.", "The remaining notes are on the crystal's structure and ground state.", "The magnetic order is undecided, since the lowest states are too close to rank with confidence."], "on_the_method": {"known_error": "We have no test on magnets or on bands as narrow as its electrons' and holes', whose masses depend strongly on the functional, and whose real carriers often hop as small polarons."}}, "run_times": {"this_property": ["r²SCAN single point with band energies, 6 runs (20 atoms, 160 k-points, spin-polarised): from 18 s (bands at 24 k-points) to 94 s (bands at 320 k-points) on 16 vCPUs, summing to 5.3 min.", "BoltzTraP2, band interpolation and Boltzmann transport (20 atoms, 16 bands, 304 irreducible k-points): 8 s on 4 vCPUs (Intel Xeon).", "Together these used 86 vCPU-minutes."]}}